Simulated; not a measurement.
{"formula": "Na3Si17", "space_group": "Fd-3m", "property": "the elastic constants, and the bulk, shear and Young's moduli, in a hybrid", "method": {"name": "small strains in a hybrid, starting from the crystal as relaxed in PBE0", "program": "dft", "run_in": "PBE0", "in_general": "The crystal is strained slightly along each independent direction, in the hybrid that relaxed it and its own magnetic order. Each cell's atoms are relaxed on a coarse k-mesh, and r²SCAN's change of stress on a fine one corrects for that, except in a magnetic or correlated insulator, or where a strain nearly closes r²SCAN's gap. The moduli are Hill's means at 0 K. The DFT code relaxes the crystal and each strained cell's atoms, and gives the stresses. Our own scripts combine them and fit the constants."}, "values": {"bulk_modulus_in_GPa": null, "shear_modulus_in_GPa": null, "Young's_modulus_in_GPa": null}, "structure": {"origin_choice": 2, "cell": {"a": 14.679}, "sites": [["Na", "8a", 0.125, 0.125, 0.125], ["Na", "16d", 0.5, 0.5, 0.5], ["Si", "8b", 0.375, 0.375, 0.375], ["Si", "32e", 0.282, 0.282, 0.282], ["Si", "96g", 0.0672, 0.0672, 0.8712]], "relaxed_in": "PBE0", "starting_structure": "a measured one from the Crystallography Open Database"}, "notes_on_the_results": {"notes": ["There are no elastic constants in PBE0. The strained cells are first relaxed in r²SCAN, from the hybrid's structure. There a strain of about 2% moves atoms by up to 0.52 Å, too far for the stresses to be taken as linear in it. So in that functional, and at that lattice, the crystal is very soft along that motion, or unstable."]}, "run_times": {"this_calculation": ["r²SCAN relaxation in a fixed cell for the elastic constants, 3 runs (40 atoms, 6×6×6 k-mesh): from 41 s (3 steps) to 5.1 min (13 steps) on 16 vCPUs, summing to 8.3 min."]}}